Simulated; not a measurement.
{"material": "amorphous SiO₂/largely crystalline HfO₂ with an oxide layer of 75% Ga and 25% La", "family": "dipole layers between amorphous silica and largely crystalline hafnia", "design": {"dopant": "Ga", "codopant": "La", "share": 25}, "added_cations_1e14_per_cm2": {"Ga": 5.44, "La": 1.81}, "method": "Learned potentials made this structure. NEP89 quenched the two films, and PET-MAD relaxed them, and then, with every mass set to 25 u, melted the middle of the stack at 5000 K, held it at 3200 K for 4.5 ps, cooled it to 1400 K in 9 ps and then to 100 K, and relaxed it. r²SCAN at 500 eV (PAW, Γ point, dipole correction) then relaxed it for up to 12 steps, towards 0.12 eV/Å. Atoms tagged 0 stayed where the potentials put them, and those tagged 2 moved as one body. The undoped stacks' and crystalline oxides' values were calculated beforehand in the DFT code, with the same PAW files. A threshold shift is the vacuum step of a blank, which is the same stack with a layer of HfO₂, less this stack's.", "check_against_measurements": "This method missed its check: for six elements, differences between mean shifts were 0.32 V off, where 0.25 was allowed and predicting no change gives 0.44. That supports a large change's direction, and not its size. The other quantities are unchecked. No measured shift was compared for Ga.", "limits": "There is no silicon channel, gate metal or fixed charge, and the layer was put at the interface by hand. The potentials have no explicit long-range electrostatics. PET-MAD's energies favour large dipoles more than r²SCAN's do, so it probably exaggerates differences between layers. The slab's free faces can set its gap. The melt's height is fixed by an assumed volume for each oxide, which the added thickness mostly repeats.", "note": "This is one small glass. Its step scatters from glass to glass by 0.6 to 1.2 V, depending on the layer, so only the mean of many is a prediction. A state's shares are as the DFT code divides it among the atoms, and another division would give other shares.", "zero_of_the_shifts": "The blank only adds HfO₂ to HfO₂, which should shift nothing, yet its vacuum step lies 0.26 ± 0.05 V from that of the stack with no layer, for an unknown cause. So the zero of these shifts is unsure by about that much, and those from the blank were mostly more negative than the measured ones. This layer's mean shift is negative from the blank and positive from the stack with no layer, so the calculation doesn't show which way it moves a threshold.", "threshold_shift_of_all_cells_V": {"mean": -0.151, "standard_error": 0.07, "cells": 128, "mean_from_the_stack_with_no_layer": 0.114}, "r2SCAN": {"vacuum_step_hafnia_less_silica_eV": -0.751, "slab_gap_eV": 3.946, "highest_filled_state_shares": {"O": 0.95, "Si": 0.0, "Hf": 0.04, "Ga": 0.0, "La": 0.0}, "lowest_empty_state_shares": {"O": 0.56, "Si": 0.04, "Hf": 0.07, "Ga": 0.28, "La": 0.05}, "threshold_shift_V": -0.515, "largest_force_left_eV_per_angstrom": 0.088, "dopants": {"Ga": {"effective_coordination_number": 4.31, "oxygen_bond_angstrom": 1.892, "share_of_its_oxygens_on_Si": 0.48, "share_of_its_oxygens_on_Hf": 0.48}, "La": {"effective_coordination_number": 5.72, "oxygen_bond_angstrom": 2.414, "share_of_its_oxygens_on_Si": 0.57, "share_of_its_oxygens_on_Hf": 0.43}}, "Si_O_Si_bridges": 42, "oxygens_on_one_Si": 12, "O_O_bonds": 0}, "structure_from_the_learned_potentials": {"cell_angstrom": [10.5, 10.5, 29.0], "elements": "O O Si O O O O O O Si Si O Si Si Si O O O Si O O O Si O O O Si Si O O Si O O O Si O Si O O Si O O O O O Si O Si O Si Si O O Si Si Si O O O O O Si O O O O Si Si O O O O Hf O O Hf Hf O O Hf O O O Hf O O O O O O O O O Hf O O O Hf Hf O O Hf O Hf O O Hf O Hf O Hf O O O Hf O Hf Hf O O O O O Hf Hf O Hf Hf Hf Hf O O O O O O Hf O O O O Hf O O O O O Ga O Ga O O La O Ga Ga Ga O O O O O La Ga", "tags": "01111011100000101111101111100001011011100010001001100011011011101101010121122121111122211211222211222111122221212111122222112112111111221122222211111111111111111111", "positions_angstrom": [[4.499, 5.243, 8.175], [2.154, 2.703, 9.657], [5.476, 5.743, 14.603], [1.732, 7.656, 16.313], [3.662, 9.588, 12.542], [5.368, 9.921, 8.005], [5.814, 0.85, 13.524], [0.423, 9.779, 13.871], [0.281, 5.75, 14.267], [0.792, 3.009, 8.826], [7.914, 2.068, 6.552], [8.447, 5.785, 8.685], [2.76, 0.124, 5.811], [0.438, 2.083, 6.041], [7.833, 5.871, 10.178], [2.792, 8.955, 5.398], [0.838, 7.725, 12.35], [8.406, 4.681, 11.114], [0.918, 6.225, 12.87], [9.447, 9.406, 11.675], [1.404, 10.15, 11.387], [0.823, 3.657, 5.656], [3.668, 5.245, 12.222], [6.047, 0.96, 10.019], [9.327, 1.319, 14.394], [9.832, 3.204, 12.751], [3.35, 2.755, 10.711], [3.788, 9.513, 8.199], [1.086, 4.467, 8.107], [6.609, 2.054, 5.546], [2.963, 7.455, 6.229], [3.807, 5.84, 10.731], [4.731, 3.863, 5.921], [8.064, 1.517, 11.974], [4.825, 5.053, 9.72], [4.02, 1.155, 5.393], [10.453, 0.272, 15.057], [9.247, 7.1, 16.061], [8.208, 7.264, 10.849], [8.201, 5.135, 7.228], [9.337, 1.757, 5.798], [6.716, 5.608, 6.659], [2.519, 5.912, 13.124], [8.079, 3.522, 7.256], [2.84, 0.066, 7.43], [6.01, 0.874, 8.421], [6.261, 5.635, 10.066], [5.057, 2.26, 6.079], [9.622, 5.495, 6.458], [9.858, 4.05, 11.332], [8.544, 2.28, 13.271], [3.342, 8.028, 7.706], [1.396, 0.926, 5.351], [5.08, 5.308, 6.646], [3.022, 10.211, 11.202], [8.036, 7.42, 14.943], [7.493, 1.018, 7.742], [3.529, 1.273, 11.278], [4.585, 7.029, 14.911], [1.676, 6.366, 6.245], [4.67, 3.479, 10.116], [8.186, 8.422, 11.985], [10.183, 3.17, 9.999], [4.261, 6.503, 5.848], [3.448, 9.57, 9.794], [0.462, 5.2, 11.667], [0.707, 5.04, 6.595], [0.409, 9.285, 12.327], [0.707, 1.94, 7.623], [3.047, 3.703, 12.048], [5.08, 1.998, 7.692], [0.267, 2.646, 17.985], [9.062, 4.692, 22.11], [5.614, 10.253, 20.013], [3.882, 10.199, 18.085], [3.811, 2.105, 23.216], [7.311, 2.106, 23.218], [5.202, 4.378, 15.456], [5.56, 6.054, 23.59], [2.074, 8.845, 18.346], [2.032, 10.139, 20.03], [7.22, 10.02, 17.983], [8.787, 7.451, 19.488], [8.732, 8.522, 17.616], [0.307, 8.828, 21.834], [9.064, 3.25, 23.64], [3.81, 8.828, 21.831], [5.432, 7.47, 19.895], [5.519, 2.205, 19.182], [3.815, 6.106, 21.632], [3.901, 7.724, 17.769], [1.707, 4.527, 16.185], [7.305, 8.826, 21.832], [9.055, 9.94, 22.117], [7.309, 6.108, 21.632], [9.056, 0.806, 23.59], [9.024, 4.996, 19.977], [0.132, 6.546, 19.559], [5.558, 9.944, 22.12], [7.315, 3.578, 21.824], [2.06, 3.247, 23.633], [0.408, 1.082, 19.465], [3.659, 2.06, 14.29], [5.52, 3.514, 17.626], [5.509, 4.954, 20.016], [0.311, 6.108, 21.63], [5.563, 4.694, 22.109], [5.56, 0.809, 23.596], [0.308, 7.351, 23.22], [7.364, 2.943, 14.153], [3.809, 7.352, 23.22], [9.62, 10.102, 16.263], [9.055, 8.496, 23.644], [2.114, 2.251, 19.74], [9.047, 3.626, 18.436], [2.02, 4.927, 19.873], [7.148, 6.169, 19.475], [0.309, 2.104, 23.214], [2.059, 6.052, 23.586], [3.813, 3.576, 21.822], [2.059, 0.805, 23.587], [0.307, 0.857, 21.631], [6.929, 7.458, 17.869], [7.497, 0.988, 19.475], [7.306, 7.352, 23.221], [2.096, 7.387, 19.721], [1.986, 3.781, 18.146], [2.059, 9.939, 22.115], [5.528, 8.858, 18.497], [3.821, 6.158, 19.517], [8.542, 7.751, 13.435], [9.166, 10.288, 19.784], [9.104, 2.302, 19.924], [0.17, 8.188, 18.259], [3.817, 0.857, 21.633], [2.059, 8.495, 23.643], [3.81, 1.146, 19.518], [0.065, 5.351, 17.894], [7.306, 0.858, 21.634], [0.311, 3.577, 21.82], [5.556, 8.499, 23.649], [2.063, 4.691, 22.109], [9.059, 6.054, 23.588], [5.562, 3.252, 23.635], [5.057, 5.247, 13.057], [3.901, 4.747, 18.018], [7.403, 8.727, 15.648], [5.478, 2.681, 14.517], [5.648, 2.019, 16.259], [3.457, 7.974, 15.86], [7.856, 2.105, 17.747], [7.215, 4.65, 18.0], [1.678, 3.369, 14.317], [3.28, 2.258, 17.479], [6.574, 0.517, 11.712], [4.077, 0.248, 13.872], [2.667, 0.748, 16.582], [1.289, 0.147, 17.748], [7.031, 6.152, 14.753], [3.542, 9.889, 15.48], [1.245, 1.235, 15.35], [6.823, 9.234, 11.94], [7.367, 0.604, 15.802], [0.558, 6.18, 16.126]]}, "structure_after_r2SCAN": {"cell_angstrom": [10.5, 10.5, 29.0], "elements": "O O Si O O O O O O Si Si O Si Si Si O O O Si O O O Si O O O Si Si O O Si O O O Si O Si O O Si O O O O O Si O Si O Si Si O O Si Si Si O O O O O Si O O O O Si Si O O O O Hf O O Hf Hf O O Hf O O O Hf O O O O O O O O O Hf O O O Hf Hf O O Hf O Hf O O Hf O Hf O Hf O O O Hf O Hf Hf O O O O O Hf Hf O Hf Hf Hf Hf O O O O O O Hf O O O O Hf O O O O O Ga O Ga O O La O Ga Ga Ga O O O O O La Ga", "tags": "01111011100000101111101111100001011011100010001001100011011011101101010121122121111122211211222211222111122221212111122222112112111111221122222211111111111111111111", "positions_angstrom": [[4.499, 5.243, 8.175], [2.143, 2.684, 9.643], [5.467, 5.657, 14.486], [1.644, 7.552, 16.102], [3.6, 9.517, 12.461], [5.368, 9.921, 8.005], [5.755, 0.822, 13.402], [0.361, 9.678, 13.787], [0.188, 5.71, 14.102], [0.792, 3.009, 8.826], [7.914, 2.068, 6.552], [8.447, 5.785, 8.685], [2.76, 0.124, 5.811], [0.438, 2.083, 6.041], [7.799, 5.877, 10.154], [2.792, 8.955, 5.398], [0.803, 7.696, 12.189], [8.389, 4.716, 11.108], [0.887, 6.21, 12.753], [9.401, 9.403, 11.584], [1.347, 10.168, 11.326], [0.823, 3.657, 5.656], [3.614, 5.233, 12.17], [6.004, 0.969, 10.007], [9.309, 1.274, 14.274], [9.798, 3.193, 12.679], [3.336, 2.735, 10.692], [3.788, 9.513, 8.199], [1.086, 4.467, 8.107], [6.609, 2.054, 5.546], [2.963, 7.455, 6.229], [3.748, 5.823, 10.678], [4.731, 3.863, 5.921], [8.06, 1.493, 11.869], [4.805, 5.038, 9.715], [4.02, 1.155, 5.393], [10.397, 0.2, 14.95], [9.183, 7.039, 15.931], [8.143, 7.305, 10.743], [8.201, 5.135, 7.228], [9.337, 1.757, 5.798], [6.716, 5.608, 6.659], [2.484, 5.935, 13.063], [8.079, 3.522, 7.256], [2.84, 0.066, 7.43], [6.01, 0.874, 8.421], [6.233, 5.623, 10.068], [5.057, 2.26, 6.079], [9.622, 5.495, 6.458], [9.831, 4.053, 11.274], [8.517, 2.248, 13.176], [3.342, 8.028, 7.706], [1.396, 0.926, 5.351], [5.08, 5.308, 6.646], [2.966, 10.194, 11.158], [7.99, 7.339, 14.808], [7.493, 1.018, 7.742], [3.493, 1.249, 11.253], [4.599, 6.953, 14.799], [1.676, 6.366, 6.245], [4.659, 3.463, 10.113], [8.151, 8.414, 11.912], [10.145, 3.155, 9.957], [4.261, 6.503, 5.848], [3.42, 9.549, 9.771], [0.481, 5.165, 11.55], [0.707, 5.04, 6.595], [0.36, 9.251, 12.228], [0.707, 1.94, 7.623], [2.988, 3.695, 12.001], [5.08, 1.998, 7.692], [0.153, 2.515, 17.762], [8.937, 4.529, 21.876], [5.482, 10.095, 19.793], [3.773, 10.075, 17.869], [3.686, 1.942, 22.982], [7.186, 1.943, 22.984], [5.176, 4.294, 15.334], [5.434, 5.892, 23.357], [1.965, 8.7, 18.129], [1.921, 10.002, 19.807], [7.071, 9.922, 17.77], [8.694, 7.311, 19.31], [8.643, 8.462, 17.507], [0.182, 8.666, 21.6], [8.938, 3.087, 23.406], [3.685, 8.665, 21.597], [5.322, 7.316, 19.67], [5.42, 2.051, 19.002], [3.689, 5.943, 21.398], [3.796, 7.59, 17.556], [1.612, 4.43, 15.988], [7.18, 8.664, 21.599], [8.93, 9.778, 21.883], [7.183, 5.945, 21.398], [8.931, 0.643, 23.356], [8.917, 4.849, 19.751], [0.04, 6.402, 19.348], [5.433, 9.782, 21.886], [7.19, 3.415, 21.59], [1.934, 3.085, 23.4], [0.29, 0.944, 19.23], [3.593, 1.991, 14.161], [5.404, 3.396, 17.473], [5.4, 4.791, 19.77], [0.186, 5.946, 21.397], [5.438, 4.531, 21.875], [5.434, 0.646, 23.362], [0.182, 7.188, 22.986], [7.323, 2.876, 14.058], [3.684, 7.189, 22.986], [9.526, 10.035, 16.125], [8.929, 8.333, 23.411], [1.991, 2.114, 19.523], [8.936, 3.486, 18.216], [1.882, 4.792, 19.648], [7.05, 6.032, 19.253], [0.184, 1.942, 22.98], [1.933, 5.89, 23.353], [3.688, 3.414, 21.588], [1.934, 0.643, 23.353], [0.181, 0.694, 21.397], [6.853, 7.354, 17.682], [7.356, 0.875, 19.245], [7.18, 7.189, 22.987], [2.001, 7.252, 19.509], [1.878, 3.645, 17.945], [1.933, 9.777, 21.881], [5.419, 8.715, 18.282], [3.711, 6.03, 19.298], [8.537, 7.683, 13.316], [9.052, 10.125, 19.464], [8.976, 2.157, 19.707], [0.082, 8.056, 18.076], [3.691, 0.694, 21.399], [1.933, 8.332, 23.409], [3.689, 1.004, 19.317], [-0.037, 5.231, 17.671], [7.181, 0.695, 21.4], [0.186, 3.415, 21.586], [5.431, 8.336, 23.415], [1.937, 4.529, 21.875], [8.934, 5.892, 23.355], [5.436, 3.089, 23.401], [5.022, 5.168, 12.954], [3.776, 4.628, 17.811], [7.305, 8.632, 15.476], [5.416, 2.611, 14.391], [5.546, 1.891, 16.102], [3.37, 7.863, 15.652], [7.743, 1.981, 17.532], [7.112, 4.526, 17.785], [1.588, 3.262, 14.155], [3.204, 2.147, 17.3], [6.563, 0.496, 11.664], [4.032, 0.195, 13.759], [2.623, 0.62, 16.419], [1.203, 0.021, 17.538], [7.028, 6.044, 14.59], [3.476, 9.772, 15.306], [1.208, 1.14, 15.206], [6.786, 9.22, 11.935], [7.291, 0.5, 15.609], [0.452, 6.089, 15.954]]}, "run_times": ["melt and quench of 2 cells with the learned potential PET-MAD, 64 runs (164 atoms): 2,254 to 5,695 s each on 4 vCPUs (AMD EPYC, Intel Xeon).", "r²SCAN relaxation, 128 runs (164 atoms): 129 to 1,368 s each on 16 vCPUs (AMD EPYC, Intel Xeon).", "HSE06 single point, 4 runs (164 atoms): 398 to 776 s each on 16 vCPUs (AMD EPYC)."]}